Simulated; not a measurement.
{"material": "amorphous Ga₂₂Te₅₃S₂₅", "nominal_atomic_percent": {"Ga": 22.0, "S": 25.0, "Te": 53.0}, "how_its_cells_were_made": "A learned potential (a NEP) cooled 6 melts of about 100 atoms (starting temperature 1200 K) at 0.7 K/ps, under 0.3 GPa, and another, PET-MAD, annealed them. VASP, in r²SCAN+rVV10 without spin, then relaxed each glass's atoms and volume at 0 K. The melts were cooled under a load, which was chosen to bring six trial glasses near their measured densities. So fast a quench leaves more disorder than a real glass has, and the composition may really crystallise or unmix.", "caution": "Some of these results are doubtful; see the notes after them.", "cell": "Number 3 of 6. One cell's values scatter about the glass's.", "atoms_in_the_cell": {"Ga": 22, "S": 25, "Te": 53}, "structure": {"method": "A learned potential's quench, last relaxed in r²SCAN+rVV10 by our DFT code.", "cubic_cell_side_angstrom": 14.548, "positions_angstrom": {"Ga": [[3.44, 14.53, 5.38], [0.48, 2.76, 11.34], [4.36, 12.48, 2.78], [13.16, 13.45, 7.17], [6.8, 0.33, 3.94], [1.17, 1.34, 7.98], [11.73, 4.22, 11.66], [7.05, 13.86, 0.38], [6.02, 0.8, 7.85], [8.61, 5.54, 12.84], [13.29, 3.55, 2.72], [14.16, 13.61, 10.71], [6.37, 6.12, 10.08], [10.42, 1.09, 2.04], [12.24, 1.55, 9.23], [8.04, 13.39, 11.69], [8.51, 2.9, 9.69], [10.61, 4.52, 0.54], [6.52, 4.46, 6.86], [3.61, 3.9, 8.92], [9.42, 1.68, 13.15], [13.08, 2.41, 5.84]], "S": [[7.88, 4.93, 8.69], [9.93, 0.05, 11.75], [10.83, 3.29, 9.74], [3.28, 14.41, 3.15], [7.09, 7.0, 12.05], [7.76, 12.21, 13.58], [5.77, 14.13, 5.9], [10.98, 3.37, 2.52], [2.19, 1.71, 6.04], [0.57, 13.74, 8.53], [4.45, 5.08, 10.6], [11.4, 14.22, 8.36], [8.52, 1.19, 0.69], [10.59, 6.15, 11.94], [11.33, 2.91, 13.55], [13.85, 2.69, 7.99], [6.63, 13.01, 2.49], [14.09, 4.08, 4.74], [8.1, 0.96, 8.62], [8.52, 5.28, 0.51], [2.26, 2.26, 9.8], [13.93, 4.68, 11.31], [13.36, 1.16, 11.22], [1.67, 2.1, 13.16], [5.02, 2.83, 7.43]], "Te": [[11.61, 8.0, 9.16], [5.35, 11.0, 8.93], [6.78, 9.42, 0.98], [14.3, 7.53, 3.95], [13.37, 10.86, 6.61], [13.42, 6.62, 7.55], [9.42, 0.43, 4.5], [11.56, 11.15, 3.58], [7.58, 4.1, 4.51], [9.34, 12.18, 4.92], [4.38, 5.64, 2.43], [14.26, 5.82, 1.61], [8.15, 11.9, 9.5], [5.82, 0.49, 11.4], [10.76, 5.78, 6.37], [4.82, 0.27, 13.94], [9.4, 8.88, 0.6], [4.97, 6.62, 6.52], [0.64, 11.81, 2.63], [12.14, 11.98, 10.55], [10.45, 6.91, 3.77], [12.2, 6.53, 14.47], [7.56, 3.21, 12.11], [6.79, 8.35, 8.7], [2.87, 11.35, 0.92], [4.68, 10.8, 12.8], [1.2, 13.33, 12.75], [14.46, 1.48, 1.65], [8.3, 9.4, 10.88], [3.26, 8.14, 1.91], [12.75, 10.36, 12.66], [14.0, 8.16, 11.46], [3.96, 8.07, 12.68], [13.32, 0.03, 4.85], [1.38, 8.01, 13.53], [2.37, 8.81, 4.51], [2.52, 5.42, 7.01], [5.63, 2.55, 3.36], [2.45, 9.59, 8.25], [2.55, 12.28, 6.39], [1.42, 7.24, 9.19], [10.88, 9.97, 7.31], [12.36, 14.38, 0.88], [2.32, 11.26, 11.38], [6.3, 8.13, 3.44], [8.6, 8.6, 4.86], [4.51, 10.89, 4.97], [2.96, 3.99, 13.88], [10.51, 11.42, 1.01], [2.44, 3.64, 2.0], [10.56, 3.07, 6.18], [4.34, 13.74, 9.28], [13.81, 9.6, 1.94]]}}, "density": {"method": "The volume that VASP's r²SCAN+rVV10 gave after the learned potential's quench.", "known_error": "It was about 4% under the measured density in 32 chalcogenide glasses and films.", "g_per_cm3": 4.91}, "thermal_conductivity": {"method": "Calculated by the harmonic theory of Allen and Feldman, in r²SCAN+rVV10 without spin, by our plane-wave PAW DFT code. That relaxed the cell's atoms again at its volume, to 0.003 eV/Å, and found its force constants by perturbation theory, at 420 eV and Γ. They were interpolated to 4×4×4 wavevectors. The long-ranged forces of the Born charges are left out in this cell, where the filled and empty levels at that k-point, which may be a defect's, lie within 0.5 eV, and the levels there are smeared by 0.05 eV. A mode's diffusivity sums its couplings to the others by the heat flux, and we gave that sum's delta function a Gaussian's standard deviation of 0.38 meV, which is four spacings of the lower half of the modes. The modes have Bose–Einstein statistics, and the structure is frozen at every temperature. Anharmonicity, the long free paths of sound waves, any electrons' heat and a film's interfaces are left out.", "known_error": "It usually reads low, and it failed its check on changes. For about 35 chalcogenide glasses and films at room temperature, it gave a median of about 0.75 of the measured value, and 0.6 to 1.15 for eight in ten. Most bulk selenides read about 0.7, as did Ge₂Sb₂Te₅, the best-measured film, while one laboratory's films and two Te-rich glasses mostly read high. It followed the changes among bulk Ge–Ga–Se glasses, but among like tellurides it did worse than assuming none. Other temperatures are unchecked, and many such glasses soften or crystallise below 600 K.", "at_300_k_w_per_m_k": 0.143, "along_x_y_and_z_at_300_k_w_per_m_k": [0.15, 0.142, 0.138], "by_temperature_w_per_m_k": {"100 K": 0.13, "150 K": 0.137, "200 K": 0.141, "250 K": 0.142, "300 K": 0.143, "400 K": 0.144, "500 K": 0.145, "600 K": 0.145}}, "notes_on_the_results": {"caution": ["Some or all of this glass's cells have partly unmixed, into domains about as wide as a cell. So the values can depend on the cell's size, and needn't be a uniform glass's. "]}, "run_times": ["r²SCAN+rVV10 relaxation, perturbation theory and Allen–Feldman sums in our DFT code (100 atoms): 3,241 s on 16 vCPUs (AMD EPYC)."]}